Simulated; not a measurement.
{"formula": "Mn", "space_group": "P4_132", "property": "a calculation that gave no result", "of": {"calculation": "the phonons' Boltzmann equation", "settings": {"functional": "r2SCAN", "temperature": 300, "grain": 100}}, "method": {"name": "the phonons' Boltzmann equation, for the crystal as relaxed in r²SCAN", "program": "dft"}, "notes": ["The remaining notes are on the crystal's structure and ground state.", "A real form can lie above another if it is made at high pressure or temperature. DFT can also misrank two forms, as r²SCAN puts rutile above anatase, and hcp Co above bcc.", "r²SCAN can give a metal moments that are too large, or that the real one lacks, and can choose the wrong order.", "r²SCAN's large moments on Mn made several metals' volumes over 5% too large in our tests."], "caution": "The crystal's structure or ground state is in some doubt; see the notes after the results.", "structure": {"cell": {"a": 6.586}, "sites": [["Mn", "8c", 0.0594, 0.0594, 0.0594], ["Mn", "12d", 0.125, 0.1975, 0.4475]], "relaxed_in": "r²SCAN", "starting_structure": "a measured one from the Crystallography Open Database"}, "ground_state": {"method": "r²SCAN", "program": "dft", "energy_above_hull_meV_per_atom": 21, "magnetic_order": "antiferromagnetic"}, "notes_on_the_results": {"notes": ["The conductivity isn't settled, since in 12 of the 25 pairs of displaced supercells the electrons settled with other magnetic moments than the crystal's at rest. The supercells have other k-points and another smearing than the ground state, which can change a metal's moments too.", "The remaining notes are on the crystal's structure and ground state.", "Its volume ends 13% larger than in the measured structure from which it began, which is beyond the usual error.", "The crystal lies 21 meV per atom above another structure of this formula, in space group Im-3m.", "A non-collinear magnetic order, of which none was calculated, is likely to be lower.", "In its magnetic order, a distortion strains the crystal by up to 0.9% and shifts atoms by up to 0.04 Å, which is averaged out in the structure that is given."]}, "run_times": {"this_calculation": ["Drawing of randomly displaced supercells: 3 s on 4 vCPUs (AMD EPYC).", "r²SCAN single point, 52 runs (spin-polarised): from 2.4 min (60 atoms, 3×3×3 k-mesh) to 9.5 min (80 atoms, 3×3×3 k-mesh) on 16 vCPUs (AMD EPYC), summing to 4.4 h.", "r²SCAN single point, 2 runs (100 atoms, 36 k-points, spin-polarised): 6.7 to 6.8 min each on 32 vCPUs.", "Together these used 77 vCPU-hours."]}}